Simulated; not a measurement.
{"formula": "La2MnRh4Ge3", "space_group": "P-4m2", "property": "relaxed structure and formation energy", "method": {"name": "r²SCAN", "program": "dft", "known_error": "On magnetic metals in our tests, it missed measured formation enthalpies by 0.08 eV per atom and volumes by 2% on average. Its competing phases and elements may have used any of our builds. Put on one zero, their energies agreed within 0.13 meV per atom in nine of ten, but about one magnetic run in fifty ended in another state."}, "notes": ["A learned potential took the relaxation's first steps, and DFT finished it. No distortion of lower symmetry was looked for, except any that an order of spins or orbitals brings, so the crystal may be unstable against one.", "The hull is built from a list of measured and predicted phases of these elements, in the same method. Most of those were relaxed by a learned potential and then loosely by DFT, which in a few left the potential's cell as it was.", "In our tests the cohesive energies of 22 transition metals missed by 0.4 eV per atom on average, and a compound carries its elements' errors in proportion.", "The states at the Fermi level are averaged over about 0.1 eV.", "A label such as Rh1 counts that element's sites, in the structure's order.", "The formation energy is relative to double hcp La, antiferromagnetic δ-Mn (lower in r²SCAN than its usual form), fcc Rh and diamond Ge.", "Our list of phases has no other structure of this formula, so none was compared.", "r²SCAN can give a metal moments that are too large, or that the real one lacks, and can choose the wrong order."], "structure": {"cell": {"a": 4.224, "c": 10.419}, "sites": [["La", "2g", 0, 0.5, 0.2504], ["Mn", "1a", 0, 0, 0], ["Rh", "1c", 0.5, 0.5, 0.5], ["Rh", "1d", 0, 0, 0.5], ["Rh", "2g", 0, 0.5, 0.8672], ["Ge", "1b", 0.5, 0.5, 0], ["Ge", "2g", 0, 0.5, 0.6264]], "relaxed_in": "r²SCAN", "before_relaxation": {"source": "a calculated one from the Alexandria database", "space_group": "P-4m2", "cell": {"a": 4.227, "c": 10.528}, "sites": [["La", "2g", 0, 0.5, 0.2481], ["Mn", "1a", 0, 0, 0], ["Rh", "1c", 0.5, 0.5, 0.5], ["Rh", "1d", 0, 0, 0.5], ["Rh", "2g", 0, 0.5, 0.8635], ["Ge", "1b", 0.5, 0.5, 0], ["Ge", "2g", 0, 0.5, 0.6262]]}}, "values": {"formation_energy_eV_per_atom": -0.889, "energy_above_hull_meV_per_atom": 0, "cohesive_energy_eV_per_atom": 5.34, "band_gap_eV": 0.0, "states_at_fermi_level_per_eV_per_atom": 0.57, "unenhanced_sommerfeld_coefficient_mJ_per_K2_per_mol_of_atoms": 1.34, "density_g_per_cm3": 8.6, "volume_Å3_per_atom": 18.59, "magnetic_order": "antiferromagnetic", "kind_of_order_is_decided_in_this_method": true, "net_moment_μB_per_formula_unit": 0.0, "dimensions_of_bonding": 3, "is_polar": false, "nearest_neighbours_Å": {"Rh–Ge": 2.49, "Mn–Rh": 2.52, "La–Rh": 3.23}, "neighbours": {"La": "8 Rh (4 at 3.23 and 4 at 3.35 Å), 6 Ge (4 at 3.25 and 2 at 3.36 Å) and 2 Mn at 3.36 Å [1 more Ge at 3.92 Å]", "Mn": "4 Rh at 2.52 Å, 4 Ge at 2.99 Å and 4 La at 3.36 Å [distorted cuboctahedron]", "Rh1 and Rh2": "4 Ge at 2.49 Å, 4 Rh at 2.99 Å and 4 La at 3.35 Å", "Rh3": "3 Ge (1 at 2.51 and 2 at 2.52 Å), 2 Mn at 2.52 Å and 4 La at 3.23 Å", "Ge1": "4 Rh at 2.52 Å, 4 Mn at 2.99 Å and 4 La at 3.36 Å [distorted cuboctahedron]", "Ge2": "5 Rh (4 at 2.49 and 1 at 2.51 Å) and 4 La at 3.25 Å"}, "shortest_distances_of_other_pairs_Å": {"Ge–Ge": 3.98}, "lowest_mixture_of_other_formulas": [{"formula": "LaRh2Ge2", "space_group": "I4/mmm", "share_of_atoms": 0.375, "formation_energy_eV_per_atom": -0.967, "structure_is_from": "the Materials Project"}, {"formula": "La3Rh4Ge4", "space_group": "Immm", "share_of_atoms": 0.275, "formation_energy_eV_per_atom": -0.993, "structure_is_from": "the Materials Project"}, {"formula": "LaRh2Ge", "space_group": "Cmcm", "share_of_atoms": 0.2, "formation_energy_eV_per_atom": -0.931, "structure_is_from": "OQMD"}, {"formula": "Mn2Rh", "space_group": "Cmcm", "share_of_atoms": 0.15, "formation_energy_eV_per_atom": -0.39, "structure_is_from": "Alexandria"}], "energy_above_that_mixture_meV_per_atom": -8}, "run_times": {"relaxation_and_ground_state": ["The learned potential PET-OMat, first guess at the structure, which DFT may not use (10 atoms): 10 s on 4 vCPUs (AMD EPYC).", "r²SCAN single point, 3 runs (10 atoms, spin-polarised): from 15 s (64 k-points) to 30 s (256 k-points, light settings) on 4 vCPUs (AMD EPYC), summing to 70 s.", "r²SCAN single point, 8 runs (spin-polarised): from 15 s (20 atoms, 128 k-points, light settings) to 49 s (40 atoms, 81 k-points, light settings) on 16 vCPUs (AMD EPYC), summing to 3.6 min.", "r²SCAN relaxation, 2 runs (spin-polarised): 20 s (10 atoms, 196 k-points, 5 steps) and 46 s (20 atoms, 100 k-points, 6 steps) on 16 vCPUs (AMD EPYC).", "r²SCAN single point with band energies (20 atoms, 243 k-points, bands at 65 k-points, spin-polarised): 75 s on 16 vCPUs (AMD EPYC).", "Together these used 1.7 vCPU-hours."]}}